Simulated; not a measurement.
{"material": "amorphous Al₇₂Zr₁₇Si₁₁ oxide", "family": "silicate glasses and oxynitrides", "design": {"base": "Al", "second": "Si", "second_percent": 11, "third": "Zr", "third_percent": 17, "fourth": null, "fourth_percent": 0, "nitrogen": 0}, "nominal_atomic_percent": {"Al": 27.27, "O": 62.12, "Si": 4.17, "Zr": 6.44}, "method": "The learned potential PET-MAD-S 1.6 cooled 6 melts of about 101 atoms (starting temperature 2900 to 3400 K) at 63 to 76 K/ps, with its pressure corrected to DFT's, to 45% of their starting temperature, and then to 300 K in a few ps. r²SCAN+rVV10 then relaxed each glass's atoms and volume at 0 K. Springs kept the hot anions from pairing. So fast a quench leaves more disorder than a real glass has, and the composition may really crystallise or unmix. VASP then calculated the cells in r²SCAN+rVV10 at one k-point, without spin. A cell counts as relaxed if no force is over 0.15 eV/Å. A learned potential proposes how the ions follow a strain or a field, and directions in which it slides are pinned. That can leave one cell's modulus a fifth too high. The moduli are Voigt's averages, an upper bound. Neighbours are counted within 1.32 times the cation's usual distance to its three nearest anions, and their means are over the cations. The mean bond length averages each kind of bond's median. The formation energy is from the elements' crystals and molecules, whose runs had their own cutoff and k-meshes, with no correction. The electrons' responses are plain r²SCAN's. The spectrum is of independent electrons on a finer mesh, with the empty bands raised by HSE06's shift. Tauc's line is fitted where α is 30,000 to 200,000 per cm, and no gap is given where it ends well below the cells' lowest transitions. The index is at 633 nm, from ε∞ in a finite field, with that spectrum's dispersion.", "check_against_measurements": {"summary": "Against measurements on dense films and bulk glasses of oxides and oxynitrides, this method's mean error, and its root-mean-square error in a change, were: density 1% low and 5% (45 cases); Young's modulus 18% low and 21% (29 cases); index 1% high and 3% (34 cases); dielectric constant κ 3% low and 37% (76 cases); Tauc gap 13% low and 23% (31 cases, and 1 with no value). Over amorphous materials of all sorts, they were 1% high and 2% for 50 bond lengths, and 1% high and 13% for 53 coordination numbers. No formation energy or thermal conductivity was compared.", "properties": {"density": {"bar": "met", "least_change_taken_as_resolved": "12%"}, "Young's modulus": {"bar": "missed, with an error in a change of 21% (23% among films), against a bar of 11% and 64% for predicting no change", "least_change_taken_as_resolved": "26%"}, "refractive index": {"bar": "missed, with an error in a change of 4.1% among films, against a bar of 3.5% and 19% for predicting no change", "least_change_taken_as_resolved": "7%"}, "dielectric constant κ": {"bar": "missed, with an error in a change of 37% (45% among films), against a bar of 15% and 90% for predicting no change", "least_change_taken_as_resolved": "45%"}, "Tauc gap": {"bar": "missed, with an error in a change of 23%, against a bar of 9% and 39% for predicting no change", "least_change_taken_as_resolved": "26%"}, "mean bond length": {"bar": "missed, with an error in a change of 2.7% among films, against a bar of 2% and 22% for predicting no change", "least_change_taken_as_resolved": "4%"}, "mean coordination number": {"bar": "missed, with an error in a change of 13% (15% among films), against a bar of 10% and 69% for predicting no change", "least_change_taken_as_resolved": "17%"}}}, "density_g_per_cm3": {"mean": 3.518, "standard_error": 0.068, "cells": 6}, "youngs_modulus_gpa": {"mean": 129.907, "standard_error": 5.498, "cells": 6}, "refractive_index": {"mean": 1.749, "standard_error": 0.017, "cells": 4}, "static_dielectric_constant": {"mean": 9.904, "standard_error": 0.547, "cells": 4}, "tauc_gap_ev": {"mean": 5.622, "standard_error": 0.085, "cells": 4}, "mean_coordination": {"mean": 4.774, "standard_error": 0.062, "cells": 6}, "mean_bond_length_angstrom": {"mean": 1.863, "standard_error": 0.004, "cells": 6}, "formation_energy_ev_per_atom": {"mean": -3.253, "standard_error": 0.007, "cells": 6}, "reuss_lower_bound_on_youngs_modulus_gpa": 116.072, "neighbours": {"Al": {"O": {"number": 4.572, "median_distance_angstrom": 1.809}}, "O": {"Al": {"number": 2.013, "median_distance_angstrom": 1.809}, "Si": {"number": 0.265, "median_distance_angstrom": 1.629}, "Zr": {"number": 0.634, "median_distance_angstrom": 2.132}}, "Si": {"O": {"number": 4.0, "median_distance_angstrom": 1.629}}, "Zr": {"O": {"number": 6.128, "median_distance_angstrom": 2.132}}}, "spectrum": {"note": "Near and below the gap it includes the defect states that so fast a quench leaves.", "photon_energy_ev": [4.6, 5.1, 5.6, 6.1, 6.6, 7.1, 7.6, 8.1, 8.6], "epsilon_2": [0.0, 0.001, 0.027, 0.157, 0.521, 1.043, 1.637, 2.037, 1.971]}, "notes_on_the_results": {"remarks": ["HSE06's highest filled and lowest empty levels at Γ, which may be a defect's, lie 5.45, 5.11, 5.35, 5.48 eV apart in the cells. It puts the six levels on each side of the gap 1.22 eV further apart, on average, than r²SCAN does.", "Tauc's line is fitted to the cells' mean r²SCAN spectrum of independent electrons, raised by that much, where α is 30,000 to 200,000 cm⁻¹. α first reaches 10,000 cm⁻¹ at 5.85 eV and 100,000 cm⁻¹ at 6.70 eV.", "The cells' own indices are 1.764, 1.705, 1.742, 1.786, and those cells' mean density is 3.496 g/cm³."]}, "run_times": ["melt and quench on the learned potential PET-MAD-S 1.6 (with VASP's single points, to correct its pressure), 6 runs (98 to 103 atoms): 2,510 to 5,748 s each on 4 vCPUs (AMD EPYC, Intel Xeon).", "r²SCAN+rVV10 relaxation in VASP, 6 runs (98 to 103 atoms): 232 to 662 s each on 16 vCPUs (AMD EPYC).", "r²SCAN response to a field in VASP, 4 runs (98 to 103 atoms): 640 to 1,615 s each on 16 vCPUs (AMD EPYC).", "r²SCAN+rVV10 force constants in VASP, 4 runs (98 to 103 atoms): 448 to 637 s each on 16 vCPUs (AMD EPYC, Intel Xeon).", "r²SCAN+rVV10 elastic constants in VASP, 6 runs (98 to 103 atoms): 669 to 1,444 s each on 16 vCPUs (AMD EPYC, Intel Xeon).", "HSE06 levels in VASP, 4 runs (98 to 103 atoms): 153 to 345 s each on 16 vCPUs (AMD EPYC).", "r²SCAN optical spectrum in VASP, 4 runs (98 to 103 atoms): 272 to 892 s each on 16 vCPUs (AMD EPYC, Intel Xeon)."]}